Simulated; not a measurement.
{"formula": "Li2CrZr2S6", "space_group": "C2/m", "property": "magnetic ground state among collinear orders", "method": {"name": "r²SCAN", "program": "dft", "known_error": "On metals of V to Ni other than oxides and halides in our tests, it told rightly whether a magnet has a net moment or is an antiferromagnet in 82 of 96, made strong magnets' net moments 14% too large on average, and gave moments to 13 of 22 that have no magnetic order. Its competing phases and elements may have used any of our builds. Put on one zero, their energies agreed within 0.13 meV per atom in nine of ten, but about one magnetic run in fifty ended in another state."}, "notes": ["The moments are spins alone, and a site's is that within a sphere whose radius is about 0.4 of its atom's shortest bond.", "Plain r²SCAN's moments in the antiferromagnetic metals that we tested were about right where the measured ones are large, but 1 to 2 μB too high where those are about 2 μB or less. Plain r²SCAN also gives moments, small or large, to many metals that have no magnetic order.", "Without a U, r²SCAN can turn an insulating sulfide or selenide with moments into a metal, as r²SCAN did GaV₄S₈ in our tests, though most such metals had no gap in HSE06 either."], "caution": "Some of these results are doubtful; see the notes after them.", "values": {"magnetic_order": "antiferromagnetic", "kind_of_order_is_decided_in_this_method": true, "net_moment_μB_per_formula_unit": 0.0, "site_moments_μB": {"Cr": [2.6, -2.6], "Zr": [0.17, -0.17]}, "list_of_orders": [{"order": "the ground state's order (spins opposed in none of the Cr–Cr pairs at 6.20 Å, all at 6.52 Å and all at 7.47 Å)", "energy_meV_per_magnetic_atom": -3.8}, {"order": "parallel spins", "energy_meV_per_magnetic_atom": 0}, {"order": "spins opposed in 1/3 of the Cr–Cr pairs at 6.20 Å, all at 6.52 Å and all at 7.47 Å", "energy_meV_per_magnetic_atom": 7.3}, {"order": "spins opposed in 2/3 of the Cr–Cr pairs at 6.20 Å, all at 6.52 Å and all at 7.47 Å", "energy_meV_per_magnetic_atom": 23}]}, "structure": {"cell": {"a": 6.211, "b": 10.734, "c": 6.517, "beta": 108.16}, "sites": [["Li", "4g", 0, 0.1671, 0], ["Cr", "2c", 0, 0, 0.5], ["Zr", "4h", 0, 0.3347, 0.5], ["S", "4i", 0.2358, 0, 0.2636], ["S", "8j", 0.2361, 0.1597, 0.736]], "relaxed_in": "r²SCAN", "starting_structure": "a calculated one from the Alexandria database"}, "ground_state": {"method": "r²SCAN", "program": "dft", "energy_above_hull_meV_per_atom": 32}, "notes_on_the_results": {"notes": ["By their coarse meshes of k-points, the list's energies can be several meV off.", "Spins are parallel out to 6.20 Å, and opposed in all of the Cr–Cr pairs at 6.52 Å and in all at 7.47 Å. The spins form alternating (001) layers, 6.2 Å apart. With its spins parallel, the net moment is 2.12 μB per formula unit, which counts the spin outside the spheres too.", "This is the lowest state found from eight collinear starts. The list's distances and energies, per Cr, are from rougher runs with fewer k-points, on the structure relaxed from parallel spins. With the full k-points, and relaxed only where that promised a gain, this state lies 5.5 meV per Cr below parallel spins. Relaxing this order promised next to no gain, so its structure is the one to which the parallel start relaxed. The list leaves out further states, from +24 up.", "The ground state's Fermi level lies about 0.6 eV above a gap of about 1.2 eV, with 2 electrons between them for every 22 atoms."]}}